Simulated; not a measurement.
{"formula": "Ti3NiZn2", "space_group": "P4mm", "property": "plasma frequency and Fermi velocity", "method": {"name": "r²SCAN", "program": "The DFT code and BoltzTraP2 26.3.1", "known_error": "In our tests on 28 metals, its plasma frequencies missed the measured ones by 13% in the median and were mostly too high, most of all in the magnets Fe and FeSn, at 1.7 and 2.6 times the measured."}, "notes": ["BoltzTraP2 interpolated the bands from 288 irreducible k-points. The sums over the Fermi surface are at 300 K, without spin–orbit coupling. The plasma frequency is Drude's, unscreened. All electrons are taken to have one mean free path λ, which isn't calculated. Correlations that make electrons heavier are left out.", "These are the figures of the magnetic order that is given, and can change much with that order."], "caution": "The crystal's structure or ground state is in some doubt; see the notes after the results.", "values": {"plasma_frequency_eV": 2.27, "rms_fermi_velocity_1e5_m_per_s": 2.3, "resistivity_times_mean_free_path_1e-16_ohm_m2": 23.5, "lowest_plasma_frequency_eV": 1.08, "highest_plasma_frequency_eV": 2.67, "resistivity_times_mean_free_path_along_best_axis_1e-16_ohm_m2": 17.3, "resistivity_times_mean_free_path_along_worst_axis_1e-16_ohm_m2": 80.4}, "structure": {"cell": {"a": 3.096, "c": 9.17}, "sites": [["Ti", "1a", 0, 0, 0], ["Ti", "1a", 0, 0, 0.35], ["Ti", "1b", 0.5, 0.5, 0.5387], ["Ni", "1b", 0.5, 0.5, 0.8595], ["Zn", "1a", 0, 0, 0.7117], ["Zn", "1b", 0.5, 0.5, 0.1736]], "relaxed_in": "r²SCAN", "starting_structure": "a calculated one from the Open Quantum Materials Database"}, "ground_state": {"method": "r²SCAN", "program": "dft", "energy_above_hull_meV_per_atom": 44, "magnetic_order": "antiferromagnetic", "kind_of_order_is_decided_in_this_method": false}, "notes_on_the_results": {"notes": ["The plasma frequency is 2.67 eV in the ab plane and 1.08 along c, with a root mean square of 2.27. On their own k-mesh, these sums have 0.55 states per eV and atom at the Fermi level.", "The resistivity times λ is 17.3 × 10⁻¹⁶ Ω m² in the ab plane and 80.4 along c, with a harmonic mean of 23.5.", "The remaining notes are on the crystal's structure and ground state.", "The magnetic order is undecided, since the lowest states are too close to rank with confidence. Only some starts reach its moments, and DFT often gives such a metal moments that the real one lacks, so this one's may not be real."]}, "run_times": {"this_property": ["r²SCAN single point with band energies, 5 runs (12 atoms, 486 k-points, spin-polarised): from 34 s (bands at 56 k-points) to 85 s (bands at 320 k-points) on 16 vCPUs (AMD EPYC), summing to 5.1 min.", "BoltzTraP2, band interpolation and Boltzmann transport, 3 runs (12 atoms): from 3 s (16 bands, 126 irreducible k-points) to 4 s (16 bands, 288 irreducible k-points) on 4 vCPUs (Intel Xeon), summing to 11 s.", "Together these used 82 vCPU-minutes."]}}